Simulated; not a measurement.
{"formula": "WSe2", "space_group": "P6_3/mmc", "property": "a dopant's or impurity's charge states, levels and formation energy", "of": {"defect": "Br on Se's site"}, "series": ["Guests on Se's site in WSe2 (P6_3/mmc)", "Br on Se's site in different crystals"], "results": {"r²SCAN+rVV10": {"method": {"name": "r²SCAN+rVV10 supercell at one k-point, searched from several starting structures in PBEsol, corrected for its size, and set against HSE06's band edges", "program": "VASP 6.6.1 for the supercells and the alignment of the band edges, and our DFT code for the host's permittivities, gap in HSE06 and competing phases, with our own scripts for the search, the relaxations and the size correction", "known_error": "As it's run here, 16 levels of single donors were 0.12 eV from measured ones on average, or 39% of their mean depth. It gave no value for 4 more, which may be the harder ones. The tests of the method as it's run here weren't blind: the calculation, and our rules for which values count, were refined after results on those cases had been seen, though nothing was fitted to them. With earlier builds and no larger supercell, a blind test missed our pass mark on 20 donors, whose depths were 0.15 eV from measured ones on average (75% of the mean depth). Formation energies were checked only for 8 interstitial 3d metals in Si, and were 0.43 eV (16%) from measured ones on average, and mostly too low.", "formation_energies": "They are VASP's, all lowered by 0.01 eV, which is our DFT code's difference from it on single points at a charge of +1, each with its own elements. That is because VASP's PAW files here are lighter."}, "values": {"host_band_gap_in_HSE06_eV": 1.5, "stable_charges": [1, 0], "further_charges_may_be_stable": true, "transition_levels": [{"charges": "+1/0", "above_valence_band_eV": null, "below_conduction_band_eV": null}], "formation_energy_with_fermi_level_at_valence_band_top_eV": {"+1": 0.81, "0": null, "-1": 3.59}, "formation_energy_with_fermi_level_in_mid_gap_eV": 1.56, "growth_for_these_energies": {"favours_the_defect": "most", "chemical_potentials_from_elements_at_0_K_eV": {"Br": -1.08, "Se": -0.92}, "in_equilibrium_with": ["Br₂ gas at 1000 K and 1 bar", "elemental W"]}, "unpaired_electrons": {"+1": 0, "0": 1}}, "bader_charges": {"method": "Bader's partition of r²SCAN+rVV10's density in our DFT code, on VASP's structures and spins, in units of e. They are usually much smaller than formal charges.", "by_the_cell's_charge": {"+1": {"guest": -0.42, "atom_that_it_replaces": -0.59, "nearest_neighbours": [{"element": "W", "count": 3, "mean_charge": 1.18, "in_the_perfect_crystal": 1.18}]}}}, "second_code": {"method": "Our DFT code repeated the stable states in r²SCAN+rVV10 as single points on VASP's structures and spins, with its own PAW files and its own energies of the elements. It then searched each for a lower electronic state, with the spin free and the atoms held. The structures, the band edges, any change in a larger supercell and any hydrogen-like estimate are taken from the first calculation, so those aren't checked. For a localised carrier only the closed shell at its structure was repeated, since its energy is taken from that.", "formation_energy_from_the_elements_in_mid_gap": {"VASP_eV": 1.41, "dft_eV": 1.4, "difference_as_percent": -0.8}, "search_by_charge": {"+1": "It found no state more than 0.05 eV lower."}}}, "HSE06": {"method": {"name": "HSE06 supercell at one k-point, with the atoms relaxed from where r²SCAN+rVV10 left them after a search in PBEsol, and corrected for its size", "program": "Our DFT code, after the semilocal runs in VASP 6.6.1, with our own scripts for the search, the relaxations and the size correction", "known_error": "As it's run here, 19 levels of single donors were 0.10 eV from measured ones on average, or 32% of their mean depth. It gave no value for 1 more, which may be the harder ones. The tests of the method as it's run here weren't blind: the calculation, and our rules for which values count, were refined after results on those cases had been seen, though nothing was fitted to them. With an earlier build of VASP, no larger supercell and the atoms held, a blind test missed our pass mark on 20 donors, whose depths were 0.13 eV from measured ones on average (59% of the mean depth)."}, "values": {"host_band_gap_eV": 1.51, "stable_charges": [1, 0], "further_charges_may_be_stable": true, "transition_levels": [{"charges": "+1/0", "above_valence_band_eV": 1.22, "below_conduction_band_eV": 0.3}]}}, "DD-RSH-CAM": {"method": {"name": "DD-RSH-CAM supercell at one k-point, with the atoms relaxed from where r²SCAN+rVV10 left them after a search in PBEsol, and corrected for its size", "program": "Our DFT code, after the semilocal runs in VASP 6.6.1, with our own scripts for the search, the relaxations and the size correction", "known_error": "As it's run here, 20 levels of single donors were 0.15 eV from measured ones on average, or 50% of their mean depth, and mostly too deep. The tests of the method as it's run here weren't blind: the calculation, and our rules for which values count, were refined after results on those cases had been seen, though nothing was fitted to them. With an earlier build of VASP, no larger supercell and the atoms held, a blind test missed our pass mark on 17 donors, whose depths were 0.19 eV from measured ones on average (79% of the mean depth)."}, "values": {"host_band_gap_eV": 1.51, "stable_charges": [1, 0], "further_charges_may_be_stable": true, "transition_levels": [{"charges": "+1/0", "above_valence_band_eV": 1.22, "below_conduction_band_eV": 0.28}], "capture_of_a_carrier": {"charge_before": 0, "captures": "hole", "zero_phonon_line_eV": 1.22, "relaxation_energy_eV": 0.13, "mean_phonon_energy_meV": 23, "huang_rhys_factor": 5.6, "classical_barrier_to_nonradiative_capture_eV": 2.36, "emission_peak_if_radiative_eV": 1.1, "emission_width_at_300_K_eV": 0.2}}}}, "formation_energy_from_the_elements_in_mid_gap": {"about": "The guest comes from its element at 0 K, and any atom that it replaces returns to its own, so no compound limits their chemical potentials. The Fermi level is in the middle of HSE06's gap, and each method has its own lowest charge there. The elements have r²SCAN's structures and magnetic orders in each method, but for weak moments and moves worth under 0.05 eV, and any change that r²SCAN found in a larger supercell is added in each. Unless it's noted otherwise, the r²SCAN and rev-vdW-DF2 values are VASP's, shifted by our DFT code's difference from it on single points in r²SCAN. The HSE06 value comes from the same code and supercells as its levels, with no dispersion forces. The rev-vdW-DF2 value comes from single points in VASP on r²SCAN's structures and spins, at each charge within 0.5 eV of the lowest in r²SCAN. HSE06's and rev-vdW-DF2's formation energies haven't been checked against measurements.", "r²SCAN+rVV10": {"program": "VASP, shifted towards our DFT code", "charge": 1, "energy_eV": 1.4}, "HSE06": {"program": "our DFT code", "charge": 1, "energy_eV": 1.55, "by_charge_with_fermi_level_at_valence_band_top_eV": {"+1": 0.79, "0": 2.01}}, "rev-vdW-DF2": {"program": "VASP, shifted towards our DFT code", "charge": 1, "energy_eV": 1.32}, "agreement": {"on_the_sign": "they agree", "spread_eV": 0.23, "spread_as_percent_of_the_mean_size": 16}}, "explaining_quantities": {"about": "These are for the first supercell, and the charges that came out stable, except those whose energy is only an estimate. Each functional relaxes from the last one's structure, and stops once it's predicted to gain under 8 meV more (16 in r²SCAN, after its first step), so distances may be a few hundredths of an Å off its own minimum, or still the last one's. One k-point can split bonds that should be equal, by as much as 6% for a soft centre in a narrow gap, and so a splitting of that size doesn't show a real distortion. A guest's move off its site may be false too. Orbitals are Kohn–Sham ones at the supercell's one k-point, which misses the band edges, and count from that functional's own valence-band top with no correction for the cell's charge, so they aren't transition levels. The nearest atoms needn't all be bonded.", "host_band_edges_on_r²SCAN+rVV10's_structure_with_the_mean_potentials_aligned": {"r²SCAN+rVV10": {"valence_band_top_eV": 0.0, "conduction_band_bottom_eV": 1.12}, "HSE06": {"valence_band_top_eV": -0.2, "conduction_band_bottom_eV": 1.3}}, "host_static_permittivity_in_r²SCAN_principal_values": [6.3, 14.6, 14.6], "r²SCAN+rVV10": {"moments_and_shares": "within VASP's atomic spheres", "nearest_atoms_of_the_replaced_atom_Å": {"W": [2.52, 2.53, 2.53]}, "by_charge": {"+1": {"no_atom_moved_in_this_functional": true, "nearest_atoms_Å": {"W": [2.56, 2.57, 2.58]}, "guest_off_its_site_Å": 0.04, "largest_move_of_a_host_atom_Å": 0.03, "the_cell's_moment_μB": 0, "highest_filled_orbital": {"eV": -0.31, "percent_on_the_guest": 0}, "lowest_empty_orbital": {"eV": 1.11, "percent_on_the_guest": 5}}, "0": {"is_settled": false, "nearest_atoms_Å": {"W": [2.62, 2.63, 2.7]}, "guest_off_its_site_Å": 0.12, "largest_move_of_a_host_atom_Å": 0.09, "percent_of_the_trapped_carrier_on_the_guest": 6}}}, "HSE06": {"moments_and_shares": "Hirshfeld's and Voronoi's, in our DFT code", "nearest_atoms_of_the_replaced_atom_Å": {"W": [2.52, 2.52, 2.52]}, "by_charge": {"+1": {"no_atom_moved_in_this_functional": true, "nearest_atoms_Å": {"W": [2.56, 2.57, 2.57]}, "guest_off_its_site_Å": 0.04, "largest_move_of_a_host_atom_Å": 0.03, "the_cell's_moment_μB": 0, "highest_filled_orbital": {"eV": -0.35, "percent_on_the_guest": 0}, "lowest_empty_orbital": {"eV": 1.52, "percent_on_the_guest": 6}}, "0": {"nearest_atoms_Å": {"W": [2.6, 2.63, 2.73]}, "guest_off_its_site_Å": 0.12, "largest_move_of_a_host_atom_Å": 0.1, "the_cell's_moment_μB": 1, "moment_on_the_guest_μB": 0.08, "highest_filled_orbital": {"eV": 1.01, "percent_on_the_guest": 10}, "lowest_empty_orbital": {"eV": 1.78, "percent_on_the_guest": 4}}}}, "DD-RSH-CAM": {"moments_and_shares": "Hirshfeld's and Voronoi's, in our DFT code", "nearest_atoms_of_the_replaced_atom_Å": {"W": [2.52, 2.52, 2.52]}, "by_charge": {"+1": {"nearest_atoms_Å": {"W": [2.57, 2.57, 2.58]}, "guest_off_its_site_Å": 0.05, "largest_move_of_a_host_atom_Å": 0.03, "the_cell's_moment_μB": 0, "highest_filled_orbital": {"eV": -0.34, "percent_on_the_guest": 0}, "lowest_empty_orbital": {"eV": 1.54, "percent_on_the_guest": 6}}, "0": {"nearest_atoms_Å": {"W": [2.6, 2.63, 2.72]}, "guest_off_its_site_Å": 0.12, "largest_move_of_a_host_atom_Å": 0.1, "the_cell's_moment_μB": 1, "moment_on_the_guest_μB": 0.08, "highest_filled_orbital": {"eV": 1.02, "percent_on_the_guest": 9}, "lowest_empty_orbital": {"eV": 1.78, "percent_on_the_guest": 4}}}}}, "structure": {"host": {"relaxed_in": "r²SCAN+rVV10", "relaxed_by": "our DFT code", "cell": {"a": 3.3, "c": 13.151}, "sites": [["W", "2c", "1/3", "2/3", 0.25], ["Se", "4f", "1/3", "2/3", 0.6234]], "starting_structure": "a measured one from the Crystallography Open Database"}, "defect_in_r²SCAN+rVV10": {"supercell_vectors_Å": [[9.9, 0.0, 0.0], [4.95, 8.574, 0.0], [0.0, 0.0, 13.151]], "the_16_nearest_atoms_from_the_guest_by_charge_Å": {"+1": [["W", -1.66, -0.96, 1.7], ["W", 1.68, -0.96, 1.7], ["W", 0.01, 1.94, 1.7], ["Se", -3.31, 0.0, 0.04], ["Se", -1.65, -2.87, 0.03], ["Se", 3.31, 0.0, 0.04], ["Se", 1.66, 2.87, 0.03], ["Se", 1.66, -2.87, 0.03], ["Se", -1.66, 2.87, 0.03], ["Se", 0.0, 0.0, 3.33], ["Se", -1.64, -0.95, -3.22], ["Se", 1.66, -0.95, -3.22], ["Se", 0.01, 1.91, -3.22], ["W", 0.01, -3.79, 1.7], ["W", -3.28, 1.91, 1.7], ["W", 3.3, 1.91, 1.7]], "0, not settled": [["W", -0.02, 1.93, 1.77], ["W", 1.66, -1.0, 1.78], ["W", -1.74, -1.0, 1.81], ["Se", 3.28, -0.02, 0.12], ["Se", 1.63, 2.84, 0.11], ["Se", -1.69, 2.85, 0.1], ["Se", 1.63, -2.89, 0.1], ["Se", -3.34, -0.04, 0.1], ["Se", -1.7, -2.87, 0.11], ["Se", -0.04, -0.03, 3.39], ["Se", -0.02, 1.89, -3.14], ["Se", 1.63, -0.97, -3.14], ["Se", -1.67, -0.97, -3.14], ["W", 3.26, 1.88, 1.78], ["W", -3.28, 1.84, 1.78], ["W", -0.03, -3.77, 1.78]]}}}, "notes": {"on all the methods": ["Charges from +1 to −1 were calculated, in a supercell of 54 atoms whose images lie 9.9 Å apart. There, at one mean-value k-point, away from Γ, VASP relaxed 22 defect structures with PBEsol, and then, with r²SCAN+rVV10, the best at each charge that the defect held. A relaxation stops, often at its first step in the second functional, once it is predicted to gain under 4 meV more in the first or 8 meV in the second (16 after its first step), and that gain is counted. One that runs out of steps may have up to 50 meV left. The size correction (after Kumagai and Oba) uses a static permittivity of 6.4 to 14.6 by axis. Of the structures in PBEsol, 12 began from random distortions, at charges of +1, 0 and −1. Where PBEsol left other forms near the best there, the lowest few were relaxed in r²SCAN+rVV10 too. That stage found no clearly lower state that is counted.", "With r²SCAN+rVV10, VASP also ran the states that are stable or nearly so in a larger supercell, of 114 atoms whose images lie 14.4 Å apart, but at a charge of 0, a carrier that was held in the first cell didn't stay localised there by our test, which can be too strict. So they all keep the first cell's energies, of which that state's is less sure than usual.", "Each layer's mean position in its plane was held, since in a supercell one defect can make whole layers slide, as it couldn't in a large crystal.", "Only the nearest neighbours are listed, so longer bonds may be left out.", "Every value leaves out spin–orbit coupling, which in r²SCAN+rVV10 narrows the host's gap by 0.08 eV (7%).", "The host was relaxed with its symmetry kept. On a coarser k-mesh that both codes took, VASP's gap with the supercell's PAW files differs from our DFT code's in HSE06 by +0.019 eV (+1.3%), and in DD-RSH-CAM by +0.040 eV (+2.7%).", "DD-RSH-CAM's share of exact exchange comes from the electronic permittivity in r²SCAN, and wasn't made self-consistent. Fitted to the screening in the random-phase approximation on r²SCAN's bands, its inverse range is 1.36 Å⁻¹.", "The search can still miss a lower structure. In 91 settled defects of a random sample, twelve further random starting structures at each charge that they held lowered the least energy at some Fermi level by over 0.1 eV in 11, in r²SCAN's first supercell. The median of those falls was 0.4 eV (17% of the gap), and the largest 1.9 eV. Counting unstable charges too, 27 of 424 states fell by over 0.1 eV. This record's values include no such further random structures.", "These energies are the first supercell's alone, at one k-point. ", "To scale any error here, 0.1 eV is 6.7% of this crystal's gap in HSE06. The tests and other runs of ours that the methods' notes cite mostly used earlier builds of the programs."], "on r²SCAN+rVV10": ["Aligned by the mean electrostatic potential, HSE06's valence-band top lies 0.20 eV below r²SCAN+rVV10's, and its conduction-band bottom 0.18 eV above r²SCAN+rVV10's, whose gap is 1.12 eV with the supercell's settings. Unless it is said below, a deep level stays put while those edges move, so its depth changes by that edge's shift.", "It isn't known whether the defect can turn negative.", "At a charge of +1, it has 3 W at 2.57 Å, where Se had 3 W at 2.53 Å. At a charge of 0 the defect has the localised electron. 26% of its orbital is on one W, with 25% in all on two more W and 6% on one Br nearby. The first W's 5 bonds to Se, of 2.52 Å, shorten by 0.01 Å, and its bond to Br, of 2.56 Å, lengthens by 0.14 Å.", "The following capture's numbers are only for information, and aren't settled, since the energy of one of its two charges isn't. The atoms then move, by 1.7 amu^½ Å in mass-weighted distance, and give 0.08 eV to phonons, so the emission peaks at 1.13 eV. By the forces that set off that motion, the phonons' mean energy is 20 meV, and so the Huang–Rhys factor is 4.2. That makes the band 0.10 eV wide at half its height in the cold, and 0.16 eV at 300 K. The two states' parabolas cross 3.8 eV up, which is the classical barrier to capture without light. Any error in HSE06's gap passes into these energies.", "At a charge of 0 the electron is loosely trapped. In our tests such ones came out up to 1.1 eV deeper than in HSE06, so that charge's energy and levels aren't settled.", "These numbers aren't settled, and are only for information. With the Fermi level at the valence-band top, the formation energy came out at 2.03 eV at a charge of 0. A localised carrier's energy is from an orbital of the distorted cell without it, and moves with its band edge from r²SCAN to HSE06.", "Br₂ is taken as no richer than at 1000 K and 1 bar, and all else is at 0 K.", "The chemical potentials rest on energies at 0 K in r²SCAN+rVV10, by our DFT code, of the elements, the host and any competing phases, each relaxed within its symmetry and searched for lower magnetic states in small cells. Those phases were picked from lists of known and predicted crystals by earlier calculations and learned potentials' estimates, so one may have been missed. Unmeasured cells that seem to be only the host with a little of the guest weren't counted."], "on HSE06": ["Our DFT code then relaxed the perfect cell and five of the defect's structures in HSE06, on the same lattice but without dispersion forces. The perfect cell's atoms moved by up to 0.01 Å, which gained 0.03 eV, and the defect's structures were given the same moves beforehand. The valence-band top and the gap of 1.51 eV are HSE06's by our DFT code for the crystal's own cell, whose atoms were relaxed likewise, but on a k-mesh and with its symmetry kept. That widened the gap by 0.01 eV.", "At each structure's end our DFT code searched for a lower electronic state, with the net spin free. The atoms were held in that search, so it can miss a state that is lower only once they have moved. For the states that count it found none more than 0.03 eV lower.", "No negative state was found to be stable in the gap (but no starting structure put a second electron into the first one's distortion).", "That study's energy at a charge of 0 isn't plain r²SCAN's, whose self-interaction tends to spread a carrier. The trapped electron's energy is taken from its orbital, as calculated in the same structure without that carrier. Not all of that study's levels are settled.", "At a charge of +1, it has 3 W at 2.56 Å, where Se had 3 W at 2.52 Å. At a charge of 0, with one unpaired electron and 63% of the atoms' spin on two W, it has 3 W at 2.60 to 2.73 Å, where Se had 3 W at 2.52 Å.", "The defect's own relaxation in HSE06 gained 0.00 eV at +1, 0.04 eV at 0 and 0.02 eV at −1.", "By the forces that set off that motion, the phonons' mean energy is 23 meV, and so the Huang–Rhys factor is 6.8. That makes the band 0.14 eV wide at half its height in the cold, and 0.22 eV at 300 K. The two states' parabolas cross 1.9 eV up, which is the classical barrier to capture without light. Any error in HSE06's gap passes into these energies. Stiff modes rule the phonons' mean energy, so the Huang–Rhys factor is a lower bound. This hybrid's light, as it's calculated here, wasn't checked against measurement. In r²SCAN+rVV10 a carrier at a charge of 0 didn't stay localised in the larger supercell. The hybrid wasn't run there, so the first cell's small size may be what holds its own, and this capture's numbers are less sure. This capture's relaxation rests on one k-point in the first supercell, and has no usable check on more. "], "on DD-RSH-CAM": ["Our DFT code then relaxed the perfect cell and five of the defect's structures in DD-RSH-CAM, on the same lattice but without dispersion forces. The perfect cell's atoms moved by up to 0.01 Å, which gained 0.02 eV, and the defect's structures were given the same moves beforehand. The valence-band top and the gap of 1.51 eV are DD-RSH-CAM's by our DFT code for the crystal's own cell, whose atoms were relaxed likewise, but on a k-mesh and with its symmetry kept. That widened the gap by 0.01 eV. DD-RSH-CAM's share of exact exchange falls from 100% at short range to 8% at long range, which is the inverse of the crystal's electronic permittivity, and is half way between at 0.4 Å. Where a band edge is made of d levels whose shell isn't full, DD-RSH-CAM's gap can be far too wide: by 1 to 3 eV in the monoxides from MnO to NiO (Liu et al., 2020, J. Phys.: Condens. Matter 32, 015502). In our tests it is 0.7 eV too wide in TiO₂, whose shell is empty, and in LiCoO₂, whose cobalt has no moment, it is 6.5 eV where HSE06 gives 4.2.", "At each structure's end our DFT code searched for a lower electronic state, with the net spin free. The atoms were held in that search, so it can miss a state that is lower only once they have moved. For the states that count it found none more than 0.03 eV lower.", "No negative state was found to be stable in the gap (but no starting structure put a second electron into the first one's distortion).", "That puts (+1/0) 0.29 eV below HSE06's conduction-band bottom. That study's energy at a charge of 0 isn't plain r²SCAN's, whose self-interaction tends to spread a carrier. The trapped electron's energy is taken from its orbital, as calculated in the same structure without that carrier. Not all of that study's levels are settled.", "At a charge of +1, it has 3 W at 2.57 Å, where Se had 3 W at 2.52 Å. At a charge of 0, with one unpaired electron and 61% of the atoms' spin on two W, it has 3 W at 2.60 to 2.72 Å, where Se had 3 W at 2.52 Å.", "The defect's own relaxation in DD-RSH-CAM gained 0.00 eV at +1, 0.03 eV at 0 and 0.02 eV at −1.", "The atoms then move, by 1.6 amu^½ Å in mass-weighted distance, and give 0.13 eV to phonons, so the emission peaks at 1.10 eV. By the forces that set off that motion, the phonons' mean energy is 23 meV, and so the Huang–Rhys factor is 5.6. That makes the band 0.13 eV wide at half its height in the cold, and 0.20 eV at 300 K. The two states' parabolas cross 2.4 eV up, which is the classical barrier to capture without light. Any error in DD-RSH-CAM's gap passes into these energies. Stiff modes rule the phonons' mean energy, so the Huang–Rhys factor is a lower bound. This hybrid's light, as it's calculated here, wasn't checked against measurement. In r²SCAN+rVV10 a carrier at a charge of 0 didn't stay localised in the larger supercell. The hybrid wasn't run there, so the first cell's small size may be what holds its own, and this capture's numbers are less sure. This capture's relaxation rests on one k-point in the first supercell, and has no usable check on more. "]}, "run_times": ["HSE06 single point, with a search for lower states, in our DFT code (54 atoms): 301 s on 8 vCPUs (AMD EPYC).", "HSE06 relaxation, with a search for lower states, in our DFT code, 6 runs (54 atoms): 198 to 1,208 s each on 8 vCPUs (AMD EPYC, Intel Xeon).", "HSE06 band edges of the host in our DFT code (6 atoms): 7 s on 16 vCPUs (AMD EPYC).", "HSE06 relaxation of the host's own cell in our DFT code (6 atoms): 26 s on 8 vCPUs (Intel Xeon).", "HSE06 band edges of the host in our DFT code (6 atoms): 41 s on 8 vCPUs (Intel Xeon).", "DD-RSH-CAM single point, with a search for lower states, in our DFT code (54 atoms): 548 s on 8 vCPUs (AMD EPYC).", "DD-RSH-CAM relaxation, with a search for lower states, in our DFT code, 6 runs (54 atoms): 205 to 3,118 s each on 8 vCPUs (AMD EPYC, Intel Xeon).", "DD-RSH-CAM band edges of the host in our DFT code (6 atoms): 7 s on 16 vCPUs (AMD EPYC).", "DD-RSH-CAM relaxation of the host's own cell in our DFT code (6 atoms): 17 s on 8 vCPUs (Intel Xeon).", "DD-RSH-CAM band edges of the host in our DFT code (6 atoms): 17 s on 8 vCPUs (AMD EPYC).", "HSE06 single point, with a search for lower states, in our DFT code (54 atoms): 14 s on one H200.", "DD-RSH-CAM single point, with a search for lower states, in our DFT code (54 atoms): 14 s on one H200.", "HSE06 single point of a reference in our DFT code, 2 runs (3 to 4 atoms): 21 to 25 s each on 8 vCPUs (Intel Xeon).", "r²SCAN+rVV10 single point, with a search for lower states, in our DFT code, 3 runs (54 atoms): 97 to 150 s each on 8 vCPUs (AMD EPYC, Intel Xeon).", "r²SCAN+rVV10 single point of a reference in our DFT code, 2 runs (3 to 4 atoms): 3 s each on 8 vCPUs (AMD EPYC)."]}